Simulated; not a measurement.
{"title": "HF turning OH into H₂O, on AlN(10-10), with one OH on each top Al and one H on each top N", "sort": "an anion's removal by an acid", "process": "chemical etching, by neutral molecules or atoms in a vacuum, with no ions, light or solvent", "equation": "*Al + *OH + HF(g) → *Al–F + H₂O(g)", "notation": "A star marks an atom that is bound to the rest of the solid, a dot a dangling bond, and (g) one molecule or atom in the gas.", "surface": "AlN(10-10), with one OH on each top Al and one H on each top N.", "molecules": ["HF, hydrogen fluoride"], "series": [{"series": "A molecule parts over two of the surface's atoms (the proton's relay: none; the surface: AlN(10-10), with one OH on each top Al and one H on each top N; the atoms to which its halves are drawn: Al and OH)", "what_changes": "the etchant", "here": "HF"}, {"series": "A molecule parts over two of the surface's atoms (the etchant: HF; the surface: AlN(10-10), with one OH on each top Al and one H on each top N; the atoms to which its halves are drawn: Al and OH)", "what_changes": "the proton's relay", "here": "none"}, {"series": "A molecule parts over two of the surface's atoms (the etchant: HF; the proton's relay: none; the atoms to which its halves are drawn: a cation and OH)", "what_changes": "the surface and its site", "here": "AlN(10-10), with one OH on each top Al and one H on each top N; Al and OH"}], "method": {"slab": "The slab was cut from the bulk crystal, with 4 bilayers and the same ending on its back. That and the lowest 2 bilayers are held. The best arrangements from annealing with the learned potential PET-MAD-S were at most 0.01 eV lower in DFT. For this record DFT relaxed all but the 66 held atoms of the slab's 132 (Al₄₈N₄₈H₂₄O₁₂), in a periodic cell of 10.56 by 9.95 Å at 118° (0.93 nm²) that is 27.5 Å high. The cell's sides and the held atoms' places were set beforehand, with our DFT code, another plane-wave PAW code.", "dft": "Plane-wave PAW DFT in VASP 6.6.1, with a cutoff of 500 eV, the Γ point alone, Gaussian smearing of 0.01 eV and a dipole correction. Each gas is one molecule in a box, at the same cutoff. The PAW datasets are VASP's Al, F_GW_new, H_GW, N_GW_new and O_GW_new, whose projectors are applied in real space on slabs. Structures were converged on r²SCAN+rVV10's own forces, to 0.03 eV/Å unless a doubt says otherwise, by our optimiser, in which a learned potential only chooses the next point. Each energy is then a single point from a fresh start, with its total moment held at a whole number. Where a closed shell on a slab had orbitals that polarise easily, or a narrow gap, a start with opposed moments was tried too, and a triplet if that won, if the gap was narrow or, in r²SCAN+rVV10, if one atom had filled and empty levels close together. A molecule with a small gap was tried at other total moments. Other methods began from r²SCAN+rVV10's moments, and on a slab kept an open shell's total. The lowest state is given, and that search can miss a lower one. The values in HSE06-D3(BJ), rev-vdW-DF2 and RPBE are such single points on r²SCAN+rVV10's structures, and not those methods' own minima or saddles. RPBE has no dispersion term, so can put a state that dispersion binds, as it does a large adsorbed molecule, far too high. Short launches in RPBE start each run, seed its spins, and print the charges of r²SCAN+rVV10's orbitals, which they then hold still. Their energies and forces, of which VASP can warn, aren't used. HSE06's exact exchange is on VASP's coarser grid (PRECFOCK = Fast), which by an estimate puts about 1% of such cases off by 0.02 to 0.05 eV, or over 10% of a small value.", "search": "Paths were searched with the potential PET-MAD (PET-MAD-S 1.6, learned from r²SCAN without spin), with D3(BJ) added. From 3 choices of reacting atoms it relaxed 153 poses with the bonds half made, tried to climb from 3 of them to saddles, and drove the bonds from 16 other starts, and found 17 paths, repeats included. The choices were of these sorts: over two bonded atoms; over two atoms that aren't bonded. 5 of the lowest paths were then tried in DFT. The record gives one that runs downhill from the gas if there is one, and otherwise the lowest, preferring those without side reactions. Each saddle has a negative curvature in DFT, and was followed down on both sides. A lower path, or another reaction altogether, may exist. Any barrier between the gas and the path's start wasn't searched for in DFT. Beside those counts, a second search from 23 new starts, with another learned potential, offered DFT two further paths. The lowest product was also sought by a second search, from new starts.", "zero_point_terms": "They are harmonic, from the vibrations of 15 atoms at and around the reacting bonds, with all the others held. DFT's are from central differences of 0.03 Å, which soften the turning of an X–H, so that a free H₂'s or HF's reads up to about 200i cm⁻¹. "}, "known_errors": ["This sort of step hasn't been checked against measurements. Where 17 saddles from the same search were set against experiments, mostly for small molecules on silicon and metals, r²SCAN+rVV10's energy from the gas was off by 0.38 eV on average (70% of their mean size), and too low in 16. These checks, and any counts of repeated searches, are from calculations in our DFT code, another code. The quickest 26 of 28 steps that were searched afresh in both codes had the same sort of outcome, though in one a search found only a part of the path. Their r²SCAN+rVV10 barriers and other energies differed by a mean 0.018 eV (under 2%), and by at most 0.05 eV but for two reaction energies (0.13 and 0.28 eV), whose searches probably found different products. The other 2 weren't compared.", "In a random 44 steps with a whole barrier, a harder search from another seed moved that by a mean 0.04 eV (3%), and lowered no highest saddle by over 0.05 eV, but in two it found only a barrier 0.3 or 0.5 eV (5 or 48%) higher. Of eight with a partial or stray path, it lowered one by 1.05 eV (75% of those barriers' mean). Of 11 with no barrier, it gave a saddle in one. ", "Energies are electronic ones, extrapolated to no smearing, with no zero-point, thermal or entropy terms and no spin–orbit coupling. They hold for this slab and coverage, and the slab's size wasn't varied for this case."], "reacting_bonds": {"mechanism_searched": "The molecule's F goes to Al. Its H goes to OH, which leaves as H₂O.", "site_and_mechanism": "over two atoms that aren't bonded", "bonds_to_form": ["Al85–F133", "O101–H134"], "bonds_to_break": ["F133–H134"], "bonds_free_to_break_or_stay": ["O101–Al87"]}, "outcome": "One saddle was found on the path. The step's largest rise is from the path's end to the products apart.", "values": [{"quantity": "barrier", "definition": "The energy of the saddle less that of the path's start.", "eV": {"r²SCAN+rVV10": 0.3, "HSE06-D3(BJ)": 0.37, "rev-vdW-DF2": 0.3, "RPBE": 0.51}, "agreement": "The slab's 3 methods with dispersion span 0.07 eV, or 23% of r²SCAN+rVV10's value.", "zero_point_term_to_add_eV": {"r²SCAN+rVV10": -0.04}}, {"quantity": "saddle's energy from the gas", "definition": "The energy of the saddle less that of the reactants apart. It's negative where the saddle lies below the gas's level.", "eV": {"r²SCAN+rVV10": -0.5, "HSE06-D3(BJ)": -0.36, "rev-vdW-DF2": -0.44, "RPBE": 0.09}, "agreement": "The slab's 3 methods with dispersion agree on the sign, and span 0.14 eV, or 28% of r²SCAN+rVV10's value. RPBE, without dispersion, has the opposite sign to r²SCAN+rVV10.", "zero_point_term_to_add_eV": {"r²SCAN+rVV10": 0.06}}, {"quantity": "reverse barrier", "definition": "The energy of the saddle less that of the path's end.", "eV": {"r²SCAN+rVV10": 0.42, "HSE06-D3(BJ)": 0.36, "rev-vdW-DF2": 0.36, "RPBE": 0.3}, "agreement": "The slab's 3 methods with dispersion span 0.06 eV, or 14% of r²SCAN+rVV10's value.", "zero_point_term_to_add_eV": {"r²SCAN+rVV10": -0.05}}, {"quantity": "largest rise", "definition": "Each method's own largest rise from one state to a later one, between the reactants and the products, among the states that it calculated. In r²SCAN+rVV10 it's from the path's end to the products apart.", "eV": {"r²SCAN+rVV10": 0.49, "HSE06-D3(BJ)": 0.37, "rev-vdW-DF2": 0.39, "RPBE": 0.51}, "agreement": "The slab's 3 methods with dispersion span 0.12 eV, or 24% of r²SCAN+rVV10's value.", "zero_point_term_to_add_eV": {"r²SCAN+rVV10": -0.11}}, {"quantity": "adsorption energy", "definition": "The energy of the path's start less that of the reactants apart. It's negative where the gas binds, before it reacts. Only places near the reacting sites were searched.", "eV": {"r²SCAN+rVV10": -0.8, "HSE06-D3(BJ)": -0.73, "rev-vdW-DF2": -0.74, "RPBE": -0.41}, "agreement": "The slab's 3 methods with dispersion agree on the sign, and span 0.07 eV, or 9% of r²SCAN+rVV10's value. RPBE, without dispersion, has the same sign as r²SCAN+rVV10.", "zero_point_term_to_add_eV": {"r²SCAN+rVV10": 0.1}}, {"quantity": "reaction energy", "definition": "The energy of the products apart less that of the reactants apart. It's negative where the step releases energy. The surface after was relaxed from this path's end, and may not be in its lowest form.", "eV": {"r²SCAN+rVV10": -0.43, "HSE06-D3(BJ)": -0.38, "rev-vdW-DF2": -0.4, "RPBE": -0.51}, "agreement": "The slab's 3 methods with dispersion agree on the sign, and span 0.05 eV, or 12% of r²SCAN+rVV10's value. RPBE, without dispersion, has the same sign as r²SCAN+rVV10.", "zero_point_term_to_add_eV": {"r²SCAN+rVV10": 0.01}}, {"quantity": "reaction energy before anything leaves", "definition": "The energy of the path's end less that of the reactants apart.", "eV": {"r²SCAN+rVV10": -0.92, "HSE06-D3(BJ)": -0.73, "rev-vdW-DF2": -0.79, "RPBE": -0.2}, "agreement": "The slab's 3 methods with dispersion agree on the sign, and span 0.19 eV, or 21% of r²SCAN+rVV10's value. RPBE, without dispersion, has the same sign as r²SCAN+rVV10.", "zero_point_term_to_add_eV": {"r²SCAN+rVV10": 0.11}}, {"quantity": "desorption energy of what leaves", "definition": "The energy of the products apart less that of the path's end. It includes the surface's relaxation afterwards, and no barrier to it was searched for.", "eV": {"r²SCAN+rVV10": 0.49, "HSE06-D3(BJ)": 0.35, "rev-vdW-DF2": 0.39, "RPBE": -0.3}, "agreement": "The slab's 3 methods with dispersion agree on the sign, and span 0.14 eV, or 29% of r²SCAN+rVV10's value. RPBE, without dispersion, has the opposite sign to r²SCAN+rVV10.", "zero_point_term_to_add_eV": {"r²SCAN+rVV10": -0.11}}], "rate_constants": {"about": "log₁₀ of rates in s⁻¹ over one saddle at one site, by harmonic transition-state theory. Each takes its method's energies, and r²SCAN+rVV10's quantum vibrations of the atoms that the zero-point terms cover, with those under 50 cm⁻¹ raised to that. The spread is that of the methods with dispersion. It isn't the whole error, since tunnelling, other paths, anharmonic motion and the other atoms' entropy are left out. None is given where a barrier is too low for the theory, or from a molecule that the method binds by under 3kT. They haven't been checked against measurements, and aren't rates of growth or etching.", "tables": [{"of": "From the gas over the saddle. It's for a free site and an ideal gas at 1 Torr, and holds while adsorbed molecules mostly desorb again. None is given where they would mostly fill the site.", "rates": [{"celsius": 600, "log10_per_second": {"r²SCAN+rVV10": 4.7, "HSE06-D3(BJ)": 3.9, "rev-vdW-DF2": 4.3, "RPBE": 1.2}, "spread_in_decades": 0.8}]}, {"of": "From the path's start over the saddle. The molecule can desorb instead, so this doesn't rank gases by how readily they react. Another stretch of the step rises by more than this barrier, so the whole step can be slower.", "rates": [{"celsius": 25, "log10_per_second": {"r²SCAN+rVV10": 7.8, "HSE06-D3(BJ)": 6.6, "rev-vdW-DF2": 7.8, "RPBE": 4.3}, "spread_in_decades": 1.2}, {"celsius": 250, "log10_per_second": {"r²SCAN+rVV10": 9.7, "HSE06-D3(BJ)": 9.0, "rev-vdW-DF2": 9.7, "RPBE": 7.7}, "spread_in_decades": 0.7}, {"celsius": 600, "log10_per_second": {"r²SCAN+rVV10": 10.7, "HSE06-D3(BJ)": 10.3, "rev-vdW-DF2": 10.7, "RPBE": 9.5}, "spread_in_decades": 0.4}]}, {"of": "Backwards from the path's end over the saddle. The molecule can desorb instead, so this doesn't rank gases by how readily they react.", "rates": [{"celsius": 25, "log10_per_second": {"r²SCAN+rVV10": 6.6, "HSE06-D3(BJ)": 7.5, "rev-vdW-DF2": 7.7, "RPBE": null}, "spread_in_decades": 1.1}, {"celsius": 250, "log10_per_second": {"r²SCAN+rVV10": 9.3, "HSE06-D3(BJ)": 9.9, "rev-vdW-DF2": 9.9, "RPBE": null}, "spread_in_decades": 0.6}, {"celsius": 600, "log10_per_second": {"r²SCAN+rVV10": 10.7, "HSE06-D3(BJ)": 11.1, "rev-vdW-DF2": 11.1, "RPBE": null}, "spread_in_decades": 0.4}]}]}, "states": {"about": "All of these are r²SCAN+rVV10's, unless a key names another method. An atom's number is its place in the cell, and a bonded neighbour is any atom within about 1.3 times the sum of the covalent radii, which at a saddle can be a mere contact. Energies count from the surface before the step, with any arriving gas far away. An imaginary wavenumber is from DFT's curvature along a direction that the optimiser's model gave, so its size is roughly a lower limit. Stiff vibrations are the harmonic ones above 1300 cm⁻¹, of the atoms around the reacting bonds alone. A slab's gap and edges are those of the whole thin slab at its k-points, surface states and underside included, so they aren't the material's own. Where a molecule has no bound empty level, its LUMO is a state of its box. The dipole is the whole cell's, and is positive where its positive end is on top. Bader's charges are from VASP's smooth valence density, in basins that critic2 found, and in tests lay up to 0.23 e from those of our DFT code (about 6% of Si's, and 10% of H's). ", "in_order": [{"state": "the surface before the step", "is": "a minimum", "lengths_Å": {"O101–Al87": 1.74}, "stiff_vibrations_per_cm": [3336, 3339, 3752, 3759], "bonded_neighbours_Å": {"Al85": "O97 1.74, N79 1.89, N81 1.89, N91 1.90", "Al87": "O101 1.74, N81 1.89, N83 1.89, N93 1.90", "O101": "H102 0.97, Al87 1.74"}, "bader_charges_e": {"Al85": 2.43, "Al87": 2.43, "O101": -1.46}, "gap_eV": {"r²SCAN+rVV10": 5.09, "HSE06-D3(BJ)": 5.85}, "band_edges_from_the_vacuum_eV": {"r²SCAN+rVV10": {"highest_filled": -6.95, "lowest_empty": -1.85}, "HSE06-D3(BJ)": {"highest_filled": -7.55, "lowest_empty": -1.69}}, "dipole_e_Å": -0.01}, {"state": "the arriving gas", "is": "a molecule of HF", "lengths_Å": {"F133–H134": 0.92}, "stiff_vibrations_per_cm": [4055], "bonded_neighbours_Å": {"F133": "H134 0.92", "H134": "F133 0.92"}, "bader_charges_e": {"F133": -0.77, "H134": 0.77}, "homo_lumo_gap_eV": {"r²SCAN+rVV10": 9.72, "HSE06-D3(BJ)": 10.73}}, {"state": "the path's start", "is": "a minimum", "energy_eV": -0.8, "lengths_Å": {"Al85–F133": 3.41, "O101–H134": 1.44, "F133–H134": 1.0, "O101–Al87": 1.76}, "stiff_vibrations_per_cm": [2579, 3323, 3331, 3524, 3679], "bonded_neighbours_Å": {"Al85": "O97 1.73, N79 1.89, N91 1.89, N81 1.90", "Al87": "O101 1.76, N83 1.88, N81 1.88, N93 1.89", "O101": "H102 0.98, Al87 1.76", "F133": "H134 1.00", "H134": "F133 1.00"}, "bader_charges_e": {"Al85": 2.43, "Al87": 2.43, "O101": -1.46, "F133": -0.81, "H134": 0.74, "sum over the atoms from the gas": -0.07}, "gap_eV": {"r²SCAN+rVV10": 5.12, "HSE06-D3(BJ)": 5.88}, "dipole_e_Å": -0.2}, {"state": "the saddle", "is": "a saddle", "energy_eV": -0.5, "lengths_Å": {"Al85–F133": 2.52, "O101–H134": 1.08, "F133–H134": 1.31, "O101–Al87": 1.84}, "angles_deg": {"H134–F133–Al85": 121, "F133–H134–O101": 144, "Al87–O101–H134": 91}, "imaginary_wavenumber_per_cm": 240, "stiff_vibrations_per_cm": [1342, 2181, 3110, 3335, 3346, 3758], "bonded_neighbours_Å": {"Al85": "O97 1.76, N91 1.90, N81 1.92, N79 1.93", "Al87": "O101 1.84, N81 1.88, N93 1.88, N83 1.90", "O101": "H102 1.00, H134 1.08, Al87 1.84", "F133": "none", "H134": "O101 1.08"}, "bader_charges_e": {"Al85": 2.44, "Al87": 2.44, "O101": -1.46, "F133": -0.83, "H134": 0.7}, "gap_eV": {"r²SCAN+rVV10": 5.1, "HSE06-D3(BJ)": 5.86}, "dipole_e_Å": 0.05}, {"state": "the path's end", "is": "a minimum", "energy_eV": -0.92, "lengths_Å": {"Al85–F133": 2.09, "O101–H134": 0.96, "F133–H134": 2.1, "O101–Al87": 1.93}, "stiff_vibrations_per_cm": [1649, 2351, 3320, 3349, 3785, 3829], "bonded_neighbours_Å": {"Al85": "O97 1.78, N91 1.91, N81 1.93, N79 1.98, F133 2.09", "Al87": "F133 1.87, N93 1.90, N81 1.91, N83 1.99, O101 1.93", "O101": "H134 0.96, H102 1.04, Al87 1.93", "F133": "Al87 1.87, Al85 2.09", "H134": "O101 0.96"}, "bader_charges_e": {"Al85": 2.45, "Al87": 2.46, "O101": -1.41, "F133": -0.9, "H134": 0.67}, "gap_eV": {"r²SCAN+rVV10": 4.91, "HSE06-D3(BJ)": 5.57}, "dipole_e_Å": 0.42, "other_bonds_since_the_reactants": "Al87–F133 formed"}, {"state": "the surface after the step", "is": "a minimum", "lengths_Å": {"Al85–F133": 3.37}, "stiff_vibrations_per_cm": [3331, 3335, 3812], "bonded_neighbours_Å": {"Al85": "O97 1.74, N79 1.89, N91 1.89, N81 1.89", "Al87": "F133 1.68, N83 1.88, N81 1.88, N93 1.89", "F133": "Al87 1.68"}, "bader_charges_e": {"Al85": 2.43, "Al87": 2.44, "F133": -0.87}, "gap_eV": {"r²SCAN+rVV10": 5.11, "HSE06-D3(BJ)": 5.87}, "band_edges_from_the_vacuum_eV": {"r²SCAN+rVV10": {"highest_filled": -7.17, "lowest_empty": -2.06}, "HSE06-D3(BJ)": {"highest_filled": -7.78, "lowest_empty": -1.91}}, "dipole_e_Å": -0.12, "other_bonds_since_the_reactants": "Al87–F133 formed"}, {"state": "the leaving gas", "is": "a molecule of H₂O", "lengths_Å": {"O101–H134": 0.96}, "stiff_vibrations_per_cm": [1634, 3779, 3882], "bonded_neighbours_Å": {"O101": "H134 0.96, H102 0.96", "H134": "O101 0.96"}, "bader_charges_e": {"O101": -1.24, "H134": 0.62}, "homo_lumo_gap_eV": {"r²SCAN+rVV10": 7.2, "HSE06-D3(BJ)": 7.96}}]}, "structures": {"about": "Positions in Å of the reacting groups and the atoms that hold them, with the vacuum along +z. The minima and saddles are r²SCAN+rVV10's. The slab is periodic in its plane, so two bonded atoms may be printed a cell apart.", "the path's start": "N79 -3.24 6.06 16.23; N81 -0.50 7.52 16.27; N83 2.25 8.99 16.23; Al85 -2.16 7.28 17.17; Al87 0.62 8.77 17.14; N91 -3.02 8.96 17.08; N93 -0.29 10.43 17.07; O97 -2.06 6.64 18.78; O101 0.98 8.37 18.82; H102 1.82 8.76 19.14; F133 -1.08 8.94 19.96; H134 -0.18 8.71 19.60", "the saddle": "N79 -3.23 6.08 16.24; N81 -0.50 7.51 16.30; N83 2.23 8.99 16.24; Al85 -2.14 7.30 17.26; Al87 0.59 8.78 17.16; N91 -3.04 8.96 17.08; N93 -0.27 10.45 17.05; O97 -2.19 6.41 18.78; O101 1.24 8.37 18.82; H102 2.05 8.88 19.12; F133 -1.00 8.68 19.02; H134 0.28 8.54 19.27", "the path's end": "N79 -3.23 6.10 16.26; N81 -0.49 7.50 16.25; N83 2.19 8.99 16.29; Al85 -2.08 7.32 17.32; Al87 0.50 8.76 17.30; N91 -3.04 8.97 17.09; N93 -0.28 10.47 17.07; O97 -2.29 6.35 18.80; O101 1.54 8.52 18.91; H102 2.44 9.01 19.08; F133 -0.81 8.38 18.59; H134 0.97 8.53 19.68"}, "run_times": ["search for the step's paths with the learned potential PET-MAD and D3(BJ) (134 atoms): 2,803 s on 16 vCPUs (AMD EPYC).", "starts for a second search with the learned potential PET-MAD and D3(BJ) (134 atoms): 278 s on 8 vCPUs (AMD EPYC).", "searches for saddles and their ends with a learned potential, and not DFT (134 atoms): 48 s on one shared H100.", "single points on a second search's paths with the learned potential PET-MAD and D3(BJ) (134 atoms): 212 s on 4 vCPUs (AMD EPYC).", "r²SCAN+rVV10 relaxation in VASP, with the learned potential PET-MAD choosing the steps, 8 runs (131 to 134 atoms): 254 to 615 s each on 32 vCPUs (AMD EPYC, Intel Xeon).", "r²SCAN+rVV10 single point in VASP, after a rough start in RPBE, 11 runs (131 to 134 atoms): 162 to 388 s each on 32 vCPUs (AMD EPYC, Intel Xeon).", "r²SCAN+rVV10 relaxation of a molecule in VASP, with the learned potential PET-MAD choosing the steps, 2 runs (2 to 3 atoms): 90 to 112 s each on 8 vCPUs (AMD EPYC, Intel Xeon).", "r²SCAN+rVV10 single point of a molecule in VASP, after a rough start in RPBE, 2 runs (2 to 3 atoms): 92 to 94 s each on 8 vCPUs (AMD EPYC, Intel Xeon).", "r²SCAN+rVV10 search for saddles and their ends in VASP, with the learned potential PET-MAD choosing the steps (134 atoms): 2,885 s on 32 vCPUs (AMD EPYC).", "search for the lowest product with the learned potential PET-MAD and D3(BJ) (134 atoms): 293 s on 16 vCPUs (AMD EPYC).", "first guesses at the step's saddles with the learned potential PET-MAD and D3(BJ) (134 atoms): 247 s on 16 vCPUs (AMD EPYC).", "relaxations with a learned potential, and not DFT (131 atoms): 24 s on one shared H100.", "relaxations with the learned potential PET-MAD and D3(BJ) (131 atoms): 41 s on 8 vCPUs (AMD EPYC).", "rev-vdW-DF2 single point in VASP, after a rough start in RPBE, 6 runs (131 to 134 atoms): 83 to 414 s each on 16 vCPUs (AMD EPYC, Intel Xeon).", "RPBE single point in VASP, after a rough start in RPBE, 6 runs (131 to 134 atoms): 102 to 166 s each on 16 vCPUs (AMD EPYC, Intel Xeon).", "HSE06-D3(BJ) single point in VASP, after a rough start in RPBE, 6 runs (131 to 134 atoms): 288 to 353 s each on 32 vCPUs (AMD EPYC).", "rev-vdW-DF2 single point of a molecule in VASP, after a rough start in RPBE, 2 runs (2 to 3 atoms): 19 to 34 s each on 8 vCPUs (AMD EPYC).", "RPBE single point of a molecule in VASP, after a rough start in RPBE, 2 runs (2 to 3 atoms): 11 to 20 s each on 8 vCPUs (AMD EPYC).", "HSE06-D3(BJ) single point of a molecule in VASP, after a rough start in RPBE, 2 runs (2 to 3 atoms): 17 to 30 s each on 8 vCPUs (AMD EPYC).", "r²SCAN+rVV10 force constants by finite differences in VASP, 5 runs (131 to 134 atoms): 4,590 to 5,488 s each on 32 vCPUs (AMD EPYC, Intel Xeon).", "r²SCAN+rVV10 force constants by finite differences in VASP, 2 runs (2 to 3 atoms): 263 to 399 s each on 8 vCPUs (AMD EPYC, Intel Xeon)."]}